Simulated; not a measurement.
{"formula": "Mn3Ti3Sn2O16", "space_group": "Cm", "property": "band gap", "method": {"name": "HSE06, without phonons or spin–orbit coupling, but for the values that name the coupling", "program": "dft", "known_error": "In our tests on 44 magnetic insulators of 3d metals, HSE06 missed the measured gap, mostly an edge of absorption, by 0.7 eV on average, and was usually too wide."}, "notes": ["Whether the gap is direct is judged in the zone of the magnetic cell, which is twice as large as the crystal's primitive cell and folds its bands.", "Excitations within a partly filled d shell can absorb light far below this gap.", "That is with the moments along c, and is only an estimate, since a magnet's band edges may be other states in the two methods.", "The remaining notes are on the crystal's structure and ground state.", "r²SCAN+U can choose the wrong magnetic order, or give one to a crystal that really has none."], "structure": {"cell": {"a": 10.101, "b": 5.834, "c": 9.359, "beta": 91.56}, "sites": [["Mn", "2a", 0, 0, 0], ["Mn", "4b", 0.0861, 0.2535, 0.5], ["Ti", "2a", 0.3341, 0, 0.4971], ["Ti", "4b", 0.2508, 0.2511, 0.9976], ["Sn", "2a", 0.5073, 0, 0.2218], ["Sn", "2a", 0.844, 0, 0.7184], ["O", "2a", 0.0142, 0, 0.6053], ["O", "2a", 0.1648, 0, 0.4002], ["O", "2a", 0.164, 0, 0.8996], ["O", "2a", 0.3383, 0, 0.1037], ["O", "2a", 0.5117, 0, 0.6038], ["O", "2a", 0.653, 0, 0.3874], ["O", "2a", 0.6934, 0, 0.8743], ["O", "2a", 0.8428, 0, 0.1055], ["O", "4b", 0.0913, 0.2453, 0.1071], ["O", "4b", 0.2555, 0.2441, 0.6056], ["O", "4b", 0.4157, 0.2826, 0.8812], ["O", "4b", 0.4349, 0.2224, 0.38]], "relaxed_in": "r²SCAN+U (U = 1.7 eV on Mn and 1.4 eV on Ti)", "starting_structure": "a calculated one from the Alexandria database"}, "values": {"band_gap_eV": 3.37, "gap_type": "indirect", "least_direct_gap_eV": 3.46, "band_gap_with_spin_orbit_eV": 3.37, "sizes_of_the_largest_moments_within_atomic_spheres_μB": {"Mn": 2.66}}, "ground_state": {"method": "r²SCAN+U", "program": "dft", "energy_above_hull_meV_per_atom": 116, "band_gap_eV": 2.15, "band_gap_with_spin_orbit_eV": 2.15, "magnetic_order": "antiferromagnetic"}, "notes_on_the_results": {"notes": ["Spin–orbit coupling doesn't change the gap in r²SCAN+U on this structure, and so is taken not to change HSE06's."]}, "run_times": {"this_property": ["HSE06 single point with band energies (48 atoms, 18 k-points, bands at 9 k-points, spin-polarised): 2.6 min on 32 vCPUs (AMD EPYC)."]}}